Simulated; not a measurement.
{"formula": "K2Si4O9", "space_group": "P6_3/m", "property": "lattice thermal conductivity", "of": {"temperature_K": 300}, "method": {"name": "the phonons' Boltzmann equation with three-phonon, four-phonon and isotope scattering, and wave-like tunnelling between branches, on forces from r²SCAN", "program": "The DFT code, phono3py 4.13 and FourPhonon 1.3, with our own scripts for the force constants", "known_error": "In our test of r²SCAN near 300 K on 44 crystals that are bonded in three dimensions, it lay typically 13% above single crystals' measured values and 50% above polycrystals', and one in ten was off by a factor of 2."}, "notes": ["The conductivity is a mean over directions, for the perfect lattice as it is at 0 K, whether or not that survives to this temperature.", "The force constants were fitted to the forces in 48 randomly displaced supercells, with Born charges found by perturbation theory with r²SCAN.", "The strongest bonds set the cubic forces' share, which says little of a loosely held atom.", "The carriers' medians are weighted by the heat that each mode carries, and that of the free path needn't be the product of the other two. These medians follow whichever modes still carry the heat, so more scattering can raise them.", "Branches are counted from the lowest at each wavevector.", "The phonons' mesh has 245 wavevectors, and a listed mode's share of the heat is that of all its equivalent wavevectors together. The modes nearest Γ also stand for the longer waves that the mesh misses, so their shares, and those of the lowest frequencies, depend on the mesh.", "Tunnelling between branches is in the conductivity, and is left out of the shares of the heat and of the medians.", "An element's sites are numbered in the order in which the structure lists them.", "Wavevectors q are in the reciprocal axes of the conventional cell.", "The remaining notes are on the crystal's structure and ground state.", "The measured crystal that matches it was made under high pressure, and may be only metastable at normal pressure.", "The gap in r²SCAN is typically 20 to 30% too narrow, by our tests."], "structure": {"cell": {"a": 6.615, "c": 9.532}, "sites": [["K", "4f", "1/3", "2/3", 0.0569], ["Si", "2b", 0, 0, 0], ["Si", "6h", 0.3652, 0.1307, 0.25], ["O", "6h", 0.4907, 0.4173, 0.25], ["O", "12i", 0.0212, 0.7896, 0.6061]], "relaxed_in": "r²SCAN", "starting_structure": "a measured one from the Crystallography Open Database"}, "values": {"conductivity_W_per_m_K": 4.7, "conductivity_by_axis_W_per_m_K": {"a": 3.6, "b": 3.6, "c": 6.9}, "isotopically_pure_conductivity_W_per_m_K": 4.7, "conductivity_in_100_nm_grains_W_per_m_K": 3.8, "conductivity_by_axis_within_one_100_nm_grain_W_per_m_K": {"a": 2.8, "b": 2.8, "c": 5.7}, "frequency_below_which_heat_is_carried_in_100_nm_grains_cm-1": {"50%": 102, "90%": 413}, "percent_of_heat_by_the_lowest_three_branches_in_100_nm_grains": 45, "lattice_thermal_diffusivity_mm2_per_s": 2.1, "isochoric_heat_capacity_MJ_per_m3_K": 2.23, "heat_carriers": {"median_free_path_nm": 12, "median_speed_km_per_s": 3.6, "median_lifetime_ps": 4.1, "percent_of_heat_capacity_that_carries_half_the_heat": 1.2}, "frequency_below_which_heat_is_carried_cm-1": {"50%": 81, "90%": 383}, "percent_of_heat_by_frequency_cm-1": {"0 to 50": 12, "50 to 100": 46, "100 to 150": 9, "150 to 200": 9, "200 to 250": 4, "250 to 300": 3, "300 to 350": 4, "350 to 400": 4, "400 to 450": 3, "450 to 500": 2, "over 500": 4}, "percent_of_heat_by_branch": {"1": 13, "2": 21, "3": 22, "4": 3, "5": 1, "6": 2, "7 to 90": 38}, "modes_that_carry_the_most_heat": [{"branch": 3, "at": "q = (1/7, 0, 0)", "equivalent_wavevectors": 6, "frequency_cm-1": 63, "speed_km_per_s": 7.2, "lifetime_ps": 11, "percent_of_heat": 7.4}, {"branch": 2, "at": "q = (1/7, 0, 1/5)", "equivalent_wavevectors": 12, "frequency_cm-1": 54, "speed_km_per_s": 4.6, "lifetime_ps": 15, "percent_of_heat": 7.0}, {"branch": 3, "at": "q = (1/7, 0, 1/5)", "equivalent_wavevectors": 12, "frequency_cm-1": 81, "speed_km_per_s": 6.6, "lifetime_ps": 5.7, "percent_of_heat": 5.4}, {"branch": 2, "at": "q = (1/7, 0, 0)", "equivalent_wavevectors": 6, "frequency_cm-1": 40, "speed_km_per_s": 4.6, "lifetime_ps": 18, "percent_of_heat": 5.2}, {"branch": 3, "at": "q = (0, 0, 1/5)", "equivalent_wavevectors": 2, "frequency_cm-1": 65, "speed_km_per_s": 8.5, "lifetime_ps": 17, "percent_of_heat": 4.8}, {"branch": 1, "at": "q = (1/7, 0, 1/5)", "equivalent_wavevectors": 12, "frequency_cm-1": 48, "speed_km_per_s": 4.2, "lifetime_ps": 9.1, "percent_of_heat": 3.6}, {"branch": 1, "at": "q = (1/7, 0, 2/5)", "equivalent_wavevectors": 12, "frequency_cm-1": 71, "speed_km_per_s": 3.9, "lifetime_ps": 8.0, "percent_of_heat": 2.1}, {"branch": 2, "at": "q = (1/7, 1/7, 1/5)", "equivalent_wavevectors": 12, "frequency_cm-1": 73, "speed_km_per_s": 4.1, "lifetime_ps": 6.2, "percent_of_heat": 1.8}], "heat_capacity_weighted_anharmonic_linewidth_percent_of_frequency": 1.7, "cubic_forces_at_classical_thermal_displacements_percent_of_harmonic": 13, "four_phonon_percent_of_heat_carrying_phonons_scattering": 12, "tunnelling_percent_of_conductivity": 14}, "ground_state": {"method": "r²SCAN", "program": "dft", "energy_above_hull_meV_per_atom": 0, "magnetic_order": "none"}, "notes_on_the_results": {"notes": ["The conductivity would be 14% higher without four-phonon scattering, and unchanged in the relaxation-time approximation.", "Our own correction for the longest sound waves, which phono3py's mesh samples poorly, gives 12% of the conductivity.", "The grains' walls are taken to scatter every phonon. The conductivity in grains includes 0.68 W/(m K) of tunnelling, which was calculated again with the walls' scattering added to the modes' widths. The values by axis within one grain include tunnelling.", "Tunnelling isn't calculated again for the mean values without four-phonon scattering and with one isotope of each element, but is held at 0.67 W/(m K).", "By the fitted force constants, the lowest optical mode at Γ is 92 cm⁻¹, with 71% of its kinetic energy on O (65% on O2), 17% on K and 13% on Si (13% on Si2); and the lowest mode of the waves that double the cell, at M, is 48 cm⁻¹, with 79% of its kinetic energy on O (44% on O2 and 35% on O1) and 18% on Si (12% on Si1). A mode can be low because its atoms are heavy, so these shares needn't show which atom is held most loosely.", "A separate calculation of its harmonic spectrum, by frozen waves, found no imaginary mode at its own wavevectors."]}, "run_times": {"this_property": ["Drawing of randomly displaced supercells: 3 s on 4 vCPUs (AMD EPYC).", "r²SCAN single point, 52 runs: from 7 s (90 atoms, 4 k-points) to 37 s (150 atoms, 6 k-points) on 16 vCPUs (AMD EPYC), summing to 14 min.", "r²SCAN DFPT permittivity and Born charges with their ground state (30 atoms, 48 k-points, further k-points of its own for the field's response): 9 s on 16 vCPUs (AMD EPYC).", "phono3py and FourPhonon, phonon Boltzmann transport with three-phonon scattering and randomly sampled four-phonon processes, after a fit of force constants to given forces (30 atoms, 245 three-phonon q-points): 5.0 min on 16 vCPUs (AMD EPYC).", "Together these used 5.0 vCPU-hours."]}}